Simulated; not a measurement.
{"material": "amorphous SiO₂/largely crystalline HfO₂ with an oxide layer of 75% Yb and 25% Sr", "family": "dipole layers between amorphous silica and largely crystalline hafnia", "design": {"dopant": "Yb", "codopant": "Sr", "share": 25}, "added_cations_1e14_per_cm2": {"Sr": 1.81, "Yb": 5.44}, "method": "Learned potentials made this structure. NEP89 quenched the two films, and PET-MAD relaxed them, and then, with every mass set to 25 u, melted the middle of the stack at 5000 K, held it at 3200 K for 4.5 ps, cooled it to 1400 K in 9 ps and then to 100 K, and relaxed it. r²SCAN in VASP at 420 eV (PAW, Γ point, dipole correction) then relaxed it for up to 12 steps, towards 0.12 eV/Å. Atoms tagged 0 stayed where the potentials put them, and those tagged 2 moved as one body. A threshold shift is the vacuum step of a blank, which is the same stack with a layer of HfO₂, less this stack's. The learned potential is poor for open 4f shells, so it melted Lu in place of Yb, and only the DFT relaxation tells the two apart. There Yb is trivalent, with its 4f electrons held in the core, so their levels are left out of the gap. Our DFT code has no PAW file of Eu, Gd or Yb with 4f in the core, so VASP calculated these cells. The undoped ones are our DFT code's.", "check_against_measurements": "This method missed its check: for six elements, differences between mean shifts were 0.32 V off, where 0.25 was allowed and predicting no change gives 0.44. That supports a large change's direction, and not its size. The other quantities are unchecked. Measured with Sr alone, in other stacks: the most negative of five caps of unknown dose (Kirsch et al., Applied Physics Letters, 2008), whose shifts were 0.25 to 0.6 V in size (Sivasubramani et al., VLSI Symposium 2007). No measured shift was compared for Yb.", "limits": "There is no silicon channel, gate metal or fixed charge, and the layer was put at the interface by hand. The potentials have no explicit long-range electrostatics. PET-MAD's energies favour large dipoles more than r²SCAN's do, so it probably exaggerates differences between layers. The slab's free faces can set its gap. The melt's height is fixed by an assumed volume for each oxide, which the added thickness mostly repeats.", "note": "This is one small glass. Its step scatters from glass to glass by 0.6 to 1.2 V, depending on the layer, so only the mean of many is a prediction. A state's shares are of its weight inside VASP's PAW spheres, and another division would give other shares.", "zero_of_the_shifts": "The blank only adds HfO₂ to HfO₂, which should shift nothing, yet its vacuum step lies 0.26 ± 0.05 V from that of the stack with no layer, for an unknown cause. So the zero of these shifts is unsure by about that much, and those from the blank were mostly more negative than the measured ones.", "threshold_shift_of_all_cells_V": {"mean": -0.468, "standard_error": 0.078, "cells": 127, "mean_from_the_stack_with_no_layer": -0.205}, "r2SCAN": {"vacuum_step_hafnia_less_silica_eV": -1.566, "slab_gap_eV": 4.104, "highest_filled_state_shares": {"O": 0.88, "Si": 0.0, "Hf": 0.05, "Sr": 0.01, "Yb": 0.05}, "lowest_empty_state_shares": {"O": 0.13, "Si": 0.0, "Hf": 0.86, "Sr": 0.0, "Yb": 0.0}, "threshold_shift_V": -0.378, "largest_force_left_eV_per_angstrom": 0.157, "dopants": {"Sr": {"effective_coordination_number": 4.28, "oxygen_bond_angstrom": 2.456, "share_of_its_oxygens_on_Si": 0.75, "share_of_its_oxygens_on_Hf": 0.5}, "Yb": {"effective_coordination_number": 5.26, "oxygen_bond_angstrom": 2.201, "share_of_its_oxygens_on_Si": 0.56, "share_of_its_oxygens_on_Hf": 0.7}}, "Si_O_Si_bridges": 37, "oxygens_on_one_Si": 22, "O_O_bonds": 0}, "structure_from_the_learned_potentials": {"cell_angstrom": [10.5, 10.5, 29.0], "elements": "O O O O O Si Si O Si Si Si Si O O O O O O Si O O O Si O Si Si O Si Si O O O O O O Si O O O O Si O O O O Si Si Si O O O Si Si Si O O O O O O O Si O O O Si O O Si Si O O Hf Hf O Hf Hf O Hf O O O O O Hf O O O O Hf O O Hf Hf Hf Hf Hf O Hf O O Hf Hf O O O O O O O O Hf O O Hf O Hf O O O O O Hf O O Hf O O O O O Hf O O O O Hf O Hf O O O Hf O O Sr O O Sr O Yb O Yb O O O O Yb O O Yb Yb Yb", "tags": "1110001010101101001111000100110001011100111010110101001111011100011100002121211222111211111221211111222121112222222222212111111221222111211212221111111111111111111", "positions_angstrom": [[6.702, 10.237, 13.013], [8.818, 6.531, 9.391], [5.49, 10.465, 15.668], [3.056, 2.138, 5.226], [9.836, 2.84, 7.519], [6.588, 8.017, 8.476], [9.774, 8.192, 11.527], [6.633, 6.939, 7.272], [2.506, 8.203, 9.165], [5.746, 5.693, 6.784], [1.463, 2.057, 16.451], [9.728, 3.36, 5.965], [9.605, 9.317, 10.344], [0.536, 9.888, 18.614], [7.892, 8.933, 8.321], [8.104, 1.948, 12.389], [4.562, 0.267, 6.394], [6.863, 2.815, 7.459], [7.72, 6.499, 10.647], [0.644, 2.68, 12.043], [2.528, 3.293, 16.441], [6.45, 7.347, 9.954], [1.737, 2.535, 6.06], [1.404, 1.349, 7.136], [3.181, 6.99, 6.639], [10.441, 6.832, 9.326], [0.522, 5.616, 8.468], [4.098, 9.515, 7.26], [6.182, 9.586, 14.432], [7.353, 8.625, 15.042], [2.936, 9.624, 8.412], [5.341, 8.984, 8.149], [10.031, 4.957, 6.09], [2.978, 2.077, 10.837], [1.696, 6.51, 6.238], [1.418, 1.621, 11.049], [2.905, 7.895, 10.666], [4.979, 5.617, 13.873], [3.284, 7.019, 8.274], [5.412, 4.876, 8.145], [4.483, 2.666, 11.06], [0.619, 1.651, 9.627], [4.381, 4.113, 11.73], [1.871, 3.975, 6.828], [5.563, 1.699, 11.876], [6.883, 3.196, 5.864], [8.739, 4.882, 14.7], [3.002, 6.224, 18.051], [3.531, 8.483, 6.137], [8.146, 3.365, 14.585], [0.426, 2.668, 5.104], [0.904, 10.029, 13.166], [5.512, 3.273, 8.259], [0.095, 1.511, 8.092], [0.193, 6.896, 10.964], [7.57, 5.772, 14.081], [0.868, 8.067, 8.809], [2.108, 9.609, 14.108], [6.562, 4.777, 5.735], [7.535, 0.308, 10.343], [2.361, 6.185, 16.609], [8.614, 10.069, 9.257], [9.449, 0.382, 7.994], [4.343, 6.039, 6.059], [8.344, 2.953, 5.257], [7.012, 0.884, 11.849], [5.381, 2.725, 9.719], [5.765, 6.93, 20.017], [0.892, 5.282, 6.93], [4.426, 1.811, 6.017], [4.299, 2.592, 7.44], [5.72, 2.302, 5.169], [7.451, 1.842, 23.466], [0.521, 3.194, 19.675], [2.198, 0.699, 23.885], [9.2, 5.676, 18.348], [3.95, 1.849, 23.465], [5.715, 3.988, 20.102], [0.392, 8.186, 19.64], [2.195, 5.952, 23.893], [0.448, 3.102, 21.887], [9.198, 8.392, 23.835], [4.208, 1.652, 18.611], [5.023, 2.961, 14.435], [3.74, 3.19, 19.808], [5.703, 0.698, 23.889], [10.218, 7.455, 17.812], [2.225, 7.049, 19.253], [2.384, 9.474, 20.234], [9.121, 0.359, 18.529], [9.158, 6.968, 19.985], [0.446, 5.628, 22.079], [3.946, 7.102, 23.463], [4.094, 8.316, 19.699], [9.199, 9.76, 22.356], [7.668, 3.037, 19.779], [5.838, 5.537, 18.45], [4.384, 7.144, 17.959], [2.305, 0.425, 18.681], [0.358, 2.589, 15.396], [9.196, 5.95, 23.896], [0.447, 1.845, 23.466], [5.699, 9.763, 22.36], [5.687, 9.559, 20.068], [5.698, 5.954, 23.892], [2.136, 1.849, 20.083], [7.574, 9.411, 18.13], [2.112, 4.336, 20.321], [7.45, 0.377, 22.068], [5.697, 3.141, 23.84], [9.199, 3.137, 23.848], [2.197, 9.766, 22.357], [2.195, 8.394, 23.829], [0.447, 8.354, 21.876], [7.449, 7.099, 23.465], [0.447, 0.38, 22.07], [9.198, 4.509, 22.374], [7.457, 3.1, 21.887], [5.694, 8.395, 23.835], [9.259, 4.368, 20.205], [3.949, 8.354, 21.877], [7.397, 6.893, 17.901], [9.745, 2.399, 13.592], [2.292, 0.656, 16.467], [9.364, 0.007, 16.635], [3.992, 4.313, 15.234], [0.012, 8.68, 12.84], [7.453, 8.349, 21.879], [3.947, 5.627, 22.08], [10.314, 0.548, 13.774], [3.951, 0.38, 22.073], [5.698, 4.515, 22.37], [2.2, 3.14, 23.84], [3.777, 4.835, 18.534], [9.115, 9.511, 20.197], [9.254, 5.522, 16.111], [0.446, 7.101, 23.462], [7.554, 4.373, 18.289], [7.455, 8.124, 19.74], [9.197, 0.694, 23.886], [0.328, 4.528, 18.099], [7.45, 5.626, 22.079], [2.195, 4.513, 22.369], [3.95, 3.102, 21.883], [9.418, 1.899, 19.845], [4.685, 6.771, 11.712], [1.411, 0.164, 11.736], [4.962, 8.472, 14.241], [1.496, 4.97, 12.147], [8.32, 7.53, 11.785], [5.71, 0.257, 17.923], [10.116, 4.674, 13.813], [8.839, 8.565, 16.526], [5.424, 5.213, 16.482], [7.096, 5.222, 11.32], [7.277, 1.508, 18.573], [3.781, 9.58, 17.992], [6.318, 3.98, 13.107], [2.344, 4.854, 14.238], [0.799, 1.907, 17.957], [6.104, 6.752, 15.187], [0.925, 4.811, 15.828], [3.447, 9.546, 15.635]]}, "structure_after_r2SCAN": {"cell_angstrom": [10.5, 10.5, 29.0], "elements": "O O O O O Si Si O Si Si Si Si O O O O O O Si O O O Si O Si Si O Si Si O O O O O O Si O O O O Si O O O O Si Si Si O O O Si Si Si O O O O O O O Si O O O Si O O Si Si O O Hf Hf O Hf Hf O Hf O O O O O Hf O O O O Hf O O Hf Hf Hf Hf Hf O Hf O O Hf Hf O O O O O O O O Hf O O Hf O Hf O O O O O Hf O O Hf O O O O O Hf O O O O Hf O Hf O O O Hf O O Sr O O Sr O Yb O Yb O O O O Yb O O Yb Yb Yb", "tags": "1110001010101101001111000100110001011100111010110101001111011100011100002121211222111211111221211111222121112222222222212111111221222111211212221111111111111111111", "positions_angstrom": [[7.035, 10.439, 12.774], [8.821, 6.616, 9.287], [5.905, 10.794, 15.38], [3.056, 2.138, 5.226], [9.836, 2.84, 7.519], [6.588, 8.017, 8.476], [9.806, 8.235, 11.49], [6.633, 6.939, 7.272], [2.467, 8.211, 9.136], [5.746, 5.693, 6.784], [1.999, 2.452, 16.082], [9.728, 3.36, 5.965], [9.625, 9.377, 10.33], [1.101, 10.359, 18.17], [7.892, 8.933, 8.321], [8.327, 2.225, 12.247], [4.562, 0.267, 6.394], [6.863, 2.815, 7.459], [7.775, 6.529, 10.572], [0.896, 2.703, 11.925], [2.986, 3.748, 16.111], [6.451, 7.346, 9.948], [1.737, 2.535, 6.06], [1.404, 1.349, 7.136], [3.181, 6.99, 6.639], [10.436, 6.873, 9.263], [0.522, 5.616, 8.468], [4.098, 9.515, 7.26], [6.552, 9.857, 14.206], [7.788, 8.957, 14.775], [2.936, 9.624, 8.412], [5.341, 8.984, 8.149], [10.031, 4.957, 6.09], [3.175, 1.985, 10.78], [1.696, 6.51, 6.238], [1.602, 1.587, 10.955], [2.787, 7.875, 10.647], [5.508, 5.856, 13.59], [3.284, 7.019, 8.274], [5.412, 4.876, 8.145], [4.593, 2.761, 11.046], [0.706, 1.632, 9.594], [4.318, 4.241, 11.549], [1.871, 3.975, 6.828], [5.792, 1.954, 11.886], [6.883, 3.196, 5.864], [9.205, 5.106, 14.444], [3.569, 6.704, 17.625], [3.531, 8.483, 6.137], [8.585, 3.584, 14.494], [0.426, 2.668, 5.104], [1.056, 10.043, 13.072], [5.512, 3.273, 8.259], [0.095, 1.511, 8.092], [0.183, 6.937, 10.896], [8.034, 5.931, 13.777], [0.847, 8.099, 8.714], [2.218, 9.63, 14.088], [6.562, 4.777, 5.735], [7.652, 0.516, 10.211], [2.926, 6.587, 16.182], [8.635, 10.094, 9.218], [9.449, 0.382, 7.994], [4.343, 6.039, 6.059], [8.344, 2.953, 5.257], [7.241, 1.148, 11.696], [5.48, 2.714, 9.704], [6.311, 7.444, 19.587], [0.892, 5.282, 6.93], [4.426, 1.811, 6.017], [4.299, 2.592, 7.44], [5.72, 2.302, 5.169], [8.034, 2.364, 23.001], [1.088, 3.7, 19.248], [2.781, 1.22, 23.42], [9.748, 6.158, 17.934], [4.533, 2.371, 23.0], [6.287, 4.494, 19.668], [0.942, 8.678, 19.19], [2.778, 6.474, 23.428], [1.03, 3.624, 21.422], [9.781, 8.914, 23.369], [4.763, 2.122, 18.216], [5.379, 3.264, 14.281], [4.306, 3.685, 19.37], [6.285, 1.22, 23.423], [10.753, 7.953, 17.358], [2.786, 7.57, 18.798], [2.954, 9.981, 19.809], [9.689, 0.882, 18.148], [9.732, 7.479, 19.546], [1.028, 6.149, 21.613], [4.528, 7.624, 22.998], [4.659, 8.792, 19.272], [9.781, 10.282, 21.891], [8.238, 3.533, 19.348], [6.413, 6.009, 18.061], [4.946, 7.633, 17.491], [2.871, 0.916, 18.31], [0.907, 2.893, 14.996], [9.778, 6.472, 23.431], [1.03, 2.367, 23.001], [6.282, 10.285, 21.895], [6.254, 10.055, 19.604], [6.28, 6.476, 23.427], [2.703, 2.368, 19.664], [8.178, 9.895, 17.704], [2.68, 4.838, 19.874], [8.033, 0.899, 21.603], [6.28, 3.662, 23.375], [9.782, 3.659, 23.383], [2.78, 10.288, 21.892], [2.777, 8.915, 23.364], [1.03, 8.875, 21.411], [8.031, 7.621, 23.0], [1.03, 0.902, 21.605], [9.78, 5.031, 21.908], [8.04, 3.622, 21.422], [6.277, 8.916, 23.37], [9.827, 4.88, 19.766], [4.531, 8.876, 21.412], [7.941, 7.346, 17.518], [10.071, 2.524, 13.463], [2.854, 1.074, 16.089], [9.868, 0.615, 16.242], [4.431, 4.748, 14.92], [0.082, 8.724, 12.799], [8.035, 8.871, 21.413], [4.53, 6.148, 21.615], [10.479, 0.627, 13.604], [4.534, 0.902, 21.607], [6.281, 5.036, 21.905], [2.782, 3.662, 23.375], [4.344, 5.343, 18.152], [9.694, 10.011, 19.762], [9.772, 5.874, 15.76], [1.029, 7.623, 22.997], [8.123, 4.853, 17.873], [8.024, 8.615, 19.291], [9.779, 1.215, 23.421], [0.888, 5.021, 17.686], [8.033, 6.148, 21.614], [2.778, 5.035, 21.904], [4.532, 3.624, 21.418], [9.984, 2.422, 19.426], [4.656, 6.783, 11.613], [1.584, 0.117, 11.633], [5.334, 8.739, 14.066], [1.765, 5.024, 11.788], [8.334, 7.592, 11.704], [6.268, 0.722, 17.544], [10.515, 4.827, 13.509], [9.454, 9.146, 16.051], [5.948, 5.568, 16.151], [7.28, 5.159, 11.142], [7.828, 1.971, 18.223], [4.316, 10.045, 17.622], [6.813, 4.066, 12.987], [2.806, 5.293, 13.837], [1.331, 2.344, 17.583], [6.654, 7.044, 14.846], [1.416, 5.224, 15.428], [3.831, 9.762, 15.411]]}, "run_times": ["melt and quench of 2 cells with the learned potential PET-MAD, 64 runs (163 atoms): 2,283 to 5,986 s each on 4 vCPUs (AMD EPYC, Intel Xeon).", "r²SCAN relaxation in VASP, 127 runs (163 atoms): 1,312 to 5,011 s each on 16 vCPUs (AMD EPYC, Intel Xeon).", "HSE06 single point in VASP, 4 runs (163 atoms): 970 to 1,998 s each on 16 vCPUs (AMD EPYC)."]}